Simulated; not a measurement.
{"formula": "Na2TcF7", "space_group": "C2/c", "property": "relaxed structure and formation energy", "method": {"name": "r²SCAN", "program": "dft", "known_error": "On oxides and halides in our tests, it missed measured formation enthalpies by 0.07 eV per atom and volumes by 1% on average. Its competing phases and elements may have used any of our builds. Put on one zero, their energies agreed within 0.13 meV per atom in nine of ten, but about one magnetic run in fifty ended in another state."}, "notes": ["A learned potential took the relaxation's first steps, and DFT finished it. No distortion of lower symmetry was looked for, except any that an order of spins or orbitals brings, so the crystal may be unstable against one.", "The hull is built from a list of measured and predicted phases of these elements, in the same method. Most of those were relaxed by a learned potential and then loosely by DFT, which in a few left the potential's cell as it was.", "In our tests the cohesive energies of 22 transition metals missed by 0.4 eV per atom on average, and a compound carries its elements' errors in proportion.", "The density takes Tc's mass number as 98.", "A label such as F1 counts that element's sites, in the structure's order.", "The formation energy is relative to bcc Na, hcp Tc and F₂ molecules.", "Our list of phases has no other structure of this formula, so none was compared.", "Technetium has no stable isotope, so this crystal is radioactive.", "r²SCAN can choose the wrong magnetic order, or give one to a crystal that really has none."], "caution": "Some of these results are doubtful; see the notes after them.", "structure": {"cell": {"a": 12.428, "b": 6.13, "c": 8.604, "beta": 128.28}, "sites": [["Na", "8f", 0.1924, 0.0785, 0.2877], ["Tc", "4e", 0, 0.6259, 0.25], ["F", "4e", 0, 0.942, 0.25], ["F", "8f", 0.0869, 0.3288, 0.0258], ["F", "8f", 0.1193, 0.373, 0.3753], ["F", "8f", 0.1623, 0.2996, 0.7772]], "relaxed_in": "r²SCAN", "before_relaxation": {"source": "a calculated one from the Alexandria database", "space_group": "C2/c", "cell": {"a": 12.669, "b": 6.252, "c": 8.849, "beta": 128.19}, "sites": [["Na", "8f", 0.193, 0.0825, 0.2891], ["Tc", "4e", 0, 0.6322, 0.25], ["F", "4e", 0, 0.9468, 0.25], ["F", "8f", 0.0901, 0.3239, 0.023], ["F", "8f", 0.1195, 0.3804, 0.3707], ["F", "8f", 0.1586, 0.2936, 0.7692]]}}, "values": {"formation_energy_eV_per_atom": -2.635, "energy_above_hull_meV_per_atom": 0, "cohesive_energy_eV_per_atom": 4.09, "band_gap_eV": 2.3, "gap_is_direct": true, "least_direct_gap_eV": 2.3, "density_g_per_cm3": 3.57, "volume_Å3_per_atom": 12.86, "magnetic_order": "antiferromagnetic", "kind_of_order_is_decided_in_this_method": true, "net_moment_μB_per_formula_unit": 0.0, "dimensions_of_bonding": 3, "is_polar": false, "nearest_neighbours_Å": {"Tc–F": 1.92, "Na–F": 2.32}, "neighbours": {"Na": "7 F (6 at 2.32 to 2.36 and 1 at 2.64 Å)", "Tc": "7 F (2 at 1.92, 3 at 1.94 and 2 at 1.95 Å)", "F1": "1 Tc at 1.94 Å and 2 Na at 2.36 Å", "F2": "1 Tc at 1.92 Å and 2 Na at 2.34 and 2.64 Å", "F3": "1 Tc at 1.95 Å and 2 Na at 2.35 and 2.36 Å", "F4": "1 Tc at 1.94 Å and 2 Na at 2.32 and 2.34 Å"}, "shortest_distances_of_other_pairs_Å": {"Na–Tc": 3.54, "Na–Na": 3.61}, "lowest_mixture_of_other_formulas": [{"formula": "NaTcF6", "space_group": "R-3", "share_of_atoms": 0.8, "formation_energy_eV_per_atom": -2.55, "structure_is_from": "Alexandria"}, {"formula": "NaF", "space_group": "Fm-3m", "share_of_atoms": 0.2, "formation_energy_eV_per_atom": -2.951, "structure_is_from": "the Materials Project"}], "energy_above_that_mixture_meV_per_atom": -5}, "notes_on_the_results": {"notes": ["Through its 7 F, Na shares edges with 3 Na and 2 Tc, and corners with 1 Na and 3 Tc. Through its 7 F, Tc shares edges with 4 Na, and corners with 6 Na.", "The band gap is direct, at the zone-boundary point k = (0, 0, 0.5). The conduction bands are as low at the zone-boundary point k = (0.5, 0.5, 0), to within 0.01 eV. Here k is in the reciprocal axes of the conventional cell.", "Without a U, the gap in r²SCAN of a compound with moments on an open d shell can be several times too narrow."]}, "run_times": {"relaxation_and_ground_state": ["The learned potential PET-MAD, first guess at the structure, which DFT may not use (20 atoms): 11 s on 4 vCPUs (AMD EPYC).", "r²SCAN single point, 6 runs (20 atoms): from 7 s to 22 s (both of those: 36 k-points, spin-polarised, light settings) on 4 vCPUs, summing to 89 s.", "r²SCAN single point, 10 runs (spin-polarised): from 10 s (40 atoms, 24 k-points, light settings) to 25 s (20 atoms, 144 k-points) on 16 vCPUs (Intel Xeon), summing to 2.8 min.", "r²SCAN relaxation (20 atoms, 36 k-points, spin-polarised, 8 steps): 14 s on 16 vCPUs (Intel Xeon).", "r²SCAN single point with band energies, 2 runs (20 atoms, 144 k-points, spin-polarised): 35 s (bands at 40 k-points) and 46 s (bands at 91 k-points) on 16 vCPUs (Intel Xeon).", "Together these used 76 vCPU-minutes."]}}